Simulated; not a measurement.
{"formula": "RbMgMoF6", "space_group": "Imma", "property": "relaxed structure and formation energy", "method": {"name": "r²SCAN+U (U = 2.7 eV on Mo)", "program": "dft", "known_error": "On oxides and halides with a U in our tests, it missed measured formation enthalpies by 0.03 eV per atom and volumes by 1% on average. Its competing phases and elements may have used any of our builds. Put on one zero, their energies agreed within 0.13 meV per atom in nine of ten, but about one magnetic run in fifty ended in another state."}, "notes": ["The hull is built from a list of measured and predicted phases of these elements, in the same method. Most of those were relaxed by a learned potential and then loosely by DFT, which in a few left the potential's cell as it was.", "The energies of the metals with a U, and of O₂, F₂ and Cl₂, each have a shift that is fitted to measured formation enthalpies.", "In our tests on fluorides of Cr and Co, the method favoured the metal's higher valence by about 0.2 eV per metal atom, which bears on the energy above the hull.", "A label such as F1 counts that element's sites, in the structure's order.", "The formation energy is relative to bcc Rb, hcp Mg, Mo's fitted energy and F₂'s fitted energy.", "Our list of phases has no other structure of this formula, so none was compared.", "The gap in r²SCAN+U may be too narrow, but a U on Mo or W can also open a gap in a crystal that is really a metal.", "r²SCAN+U can choose the wrong magnetic order, or give one to a crystal that really has none."], "caution": "Some of these results are doubtful; see the notes after them.", "structure": {"cell": {"a": 7.36, "b": 7.525, "c": 10.538}, "sites": [["Rb", "4e", 0, 0.25, 0.5719], ["Mg", "4c", 0.25, 0.25, 0.25], ["Mo", "4a", 0, 0, 0], ["F", "4e", 0, 0.25, 0.2982], ["F", "4e", 0, 0.25, 0.9146], ["F", "16j", 0.2121, 0.0627, 0.1181]], "relaxed_in": "r²SCAN+U (U = 2.7 eV on Mo)", "before_relaxation": {"source": "a calculated one from the Alexandria database", "space_group": "Imma", "cell": {"a": 7.475, "b": 7.702, "c": 10.731}, "sites": [["Rb", "4e", 0, 0.25, 0.5736], ["Mg", "4c", 0.25, 0.25, 0.25], ["Mo", "4a", 0, 0, 0], ["F", "4e", 0, 0.25, 0.2993], ["F", "4e", 0, 0.25, 0.9167], ["F", "16j", 0.2113, 0.0634, 0.119]]}}, "values": {"formation_energy_eV_per_atom": -3.228, "energy_above_hull_meV_per_atom": 0, "band_gap_eV": 4.02, "gap_is_direct": false, "least_direct_gap_eV": 4.07, "density_g_per_cm3": 3.64, "volume_Å3_per_atom": 16.21, "magnetic_order": "ferromagnetic", "kind_of_order_is_decided_in_this_method": false, "net_moment_μB_per_formula_unit": 3.0, "dimensions_of_bonding": 3, "is_polar": false, "nearest_neighbours_Å": {"Mg–F": 1.91, "Mo–F": 2.05, "Rb–F": 2.88}, "neighbours": {"Rb": "12 F at 2.88 to 3.68 Å [2 more F at 4.00 Å]", "Mg": "6 F (2 at 1.91 and 4 at 2.00 Å) [MgF₆ octahedron]", "Mo": "6 F (4 at 2.05 and 2 at 2.09 Å) [MoF₆ octahedron, angles 81 to 99°]", "F1": "2 Mg at 1.91 Å (149° apart) and 1 Rb at 2.88 Å", "F2": "2 Mo at 2.09 Å (129° apart) and 3 Rb (1 at 3.61 and 2 at 3.68 Å)", "F3": "1 Mg at 2.00 Å, 1 Mo at 2.05 Å and 2 Rb at 3.20 and 3.24 Å"}, "shortest_distances_of_other_pairs_Å": {"Mg–Mg": 3.68, "Mg–Mo": 3.72, "Mo–Mo": 3.76, "Rb–Mg": 3.86}, "lowest_mixture_of_other_formulas": [{"formula": "Rb2MoF5", "space_group": "Pnma", "share_of_atoms": 0.444, "formation_energy_eV_per_atom": -2.977, "structure_is_from": "Alexandria"}, {"formula": "MgF2", "space_group": "P4_2/mnm", "share_of_atoms": 0.333, "formation_energy_eV_per_atom": -3.849, "structure_is_from": "the Materials Project"}, {"formula": "MoF3", "space_group": "R-3c", "share_of_atoms": 0.222, "formation_energy_eV_per_atom": -2.795, "structure_is_from": "the Materials Project"}], "energy_above_that_mixture_meV_per_atom": -1}, "notes_on_the_results": {"notes": ["DFT reaches this structure both by itself and after a learned potential has taken the relaxation's first steps. No distortion of lower symmetry was looked for, except any that an order of spins or orbitals brings, so the crystal may be unstable against one.", "The lowest orders that were compared lie within 1 meV per magnetic atom of each other, so in this method the crystal would order only below about 10 K, if at all, unless other pairs of spins couple more strongly.", "Through its 6 F, Mg shares corners with 2 Mg (Mg–F–Mg 149°) and 4 Mo. Through its 6 F, Mo shares corners with 4 Mg and 2 Mo (Mo–F–Mo 129°). That count leaves out Rb.", "The magnetic order is undecided, since the lowest states are too close to rank with confidence.", "The gap depends on the order: in r²SCAN+U and on the same k-points, another state, with opposed spins and no net moment, has a gap that is 0.05 eV wider.", "Occupations of the d shells' natural orbitals, out of 1 for each spin, with U = 2.7 eV on Mo: Mo, majority 0.98 × 3, 0.24, 0.22 and minority 0.21, 0.19, 0.09 × 2, 0.08.", "The band gap is indirect, from the zone-boundary point k = (0, 0, 1) to Γ. Both edges of the gap belong to the majority spin. The least direct gap within one spin lies at Γ. Here k is in the reciprocal axes of the conventional cell."]}, "run_times": {"relaxation_and_ground_state": ["The learned potential PET-MAD, first guess at the structure, which DFT may not use (18 atoms): 13 s on 4 vCPUs (AMD EPYC).", "r²SCAN+U single point, 7 runs (18 atoms): from 6 s (3×3×3 k-mesh, light settings) to 24 s (4×4×4 k-mesh, spin-polarised, light settings) on 4 vCPUs (Intel Xeon), summing to 1.8 min.", "r²SCAN+U single point, 9 runs (spin-polarised): from 9 s (36 atoms, 24 k-points, light settings) to 41 s (36 atoms, 64 k-points) on 16 vCPUs (Intel Xeon), summing to 2.6 min.", "r²SCAN+U relaxation, 3 runs (18 atoms, spin-polarised): from 7 s (3×3×3 k-mesh, 2 steps) to 14 s (45 k-points, 8 steps) on 16 vCPUs (Intel Xeon), summing to 32 s.", "r²SCAN+U single point with band energies, 2 runs (18 atoms, 128 k-points, spin-polarised): 21 s (bands at 8 k-points) and 23 s (bands at 54 k-points) on 16 vCPUs (Intel Xeon).", "Together these used 71 vCPU-minutes."]}}